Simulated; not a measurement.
{"formula": "Ca3AgZn", "space_group": "P2_1/m", "property": "plasma frequency and Fermi velocity", "method": {"name": "r²SCAN", "program": "The DFT code and BoltzTraP2 26.3.1", "known_error": "In our tests on 28 metals, its plasma frequencies missed the measured ones by 13% in the median and were mostly too high, most of all in the magnets Fe and FeSn, at 1.7 and 2.6 times the measured."}, "notes": ["BoltzTraP2 interpolated the bands from 4116 irreducible k-points. The sums over the Fermi surface are at 300 K, without spin–orbit coupling. The plasma frequency is Drude's, unscreened. All electrons are taken to have one mean free path λ, which isn't calculated. Correlations that make electrons heavier are left out."], "values": {"plasma_frequency_eV": 3.48, "rms_fermi_velocity_1e5_m_per_s": 4.65, "resistivity_times_mean_free_path_1e-16_ohm_m2": 20.2, "lowest_plasma_frequency_eV": 2.88, "highest_plasma_frequency_eV": 4.26, "resistivity_times_mean_free_path_along_best_axis_1e-16_ohm_m2": 14.5, "resistivity_times_mean_free_path_along_worst_axis_1e-16_ohm_m2": 27.3}, "structure": {"cell": {"a": 8.356, "b": 4.249, "c": 8.759, "beta": 110.21}, "sites": [["Ca", "2e", 0.0863, 0.25, 0.223], ["Ca", "2e", 0.3124, 0.25, 0.927], ["Ca", "2e", 0.6409, 0.25, 0.4117], ["Ag", "2e", 0.6381, 0.25, 0.7994], ["Zn", "2e", 0.0526, 0.25, 0.5748]], "relaxed_in": "r²SCAN", "starting_structure": "a calculated one from the Alexandria database"}, "ground_state": {"method": "r²SCAN", "program": "dft", "energy_above_hull_meV_per_atom": 13, "magnetic_order": "none"}, "notes_on_the_results": {"notes": ["The plasma frequency is 4.26 eV along b, 3.14 at 5° from [101] and 2.88 at 3° from [10−1], with a root mean square of 3.48. On their own k-mesh, these sums have 0.63 states per eV and atom at the Fermi level.", "The resistivity times λ is 14.5 × 10⁻¹⁶ Ω m² along b, 23.4 at 6° from [101] and 27.3 at 3° from [10−1], with a harmonic mean of 20.2."]}, "run_times": {"this_property": ["r²SCAN single point with band energies, 11 runs (10 atoms, 160 k-points): from 14 s (bands at 203 k-points) to 60 s (bands at 1,372 k-points) on 16 vCPUs (AMD EPYC), summing to 5.7 min.", "BoltzTraP2, band interpolation and Boltzmann transport, 4 runs (10 atoms, 8 bands): from 3 s (80 irreducible k-points) to 13 s (1,494 irreducible k-points) on 4 vCPUs (AMD EPYC), summing to 25 s.", "BoltzTraP2, band interpolation and Boltzmann transport (10 atoms, 8 bands, 4,116 irreducible k-points): 75 s on 32 vCPUs (AMD EPYC).", "Together these used 2.2 vCPU-hours."]}}